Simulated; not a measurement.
{"material": "amorphous Si₃N₄", "defect": "interstitial Zn", "method": "These results are calculated by density functional theory, in the hybrid HSE06 unless a key names another functional. The film is modelled by 6 periodic cells, with no surface, which were chosen from 32 for a low energy, a wide gap and few dangling bonds. First learned NEP potentials quenched them from the melt at about 20 K/ps and a chosen density, with springs against gas molecules, and the learned PET-MAD-S 1.6 annealed those. r²SCAN then aged each by keeping whichever of over 100 local disturbances lowered it, and r²SCAN+rVV10 relaxed it to zero stress. Plain r²SCAN then relaxed its atoms once more. Each site is a random hollow of a cell. The film only relaxes about the defect, and isn't melted or annealed with it, so an impurity that was there during growth may be bonded otherwise. The search can move the defect by a bond or more, and to another place at each charge. Our plane-wave PAW DFT code relaxed each charge at fixed volume and spin, first in r²SCAN (500 eV) from distorted starts and from the neighbouring charges' structures, and then in HSE06 (450 eV) from the best of those, at Γ. Spin–orbit coupling and zero-point motion are left out. Charged cells have Kumagai and Oba's correction, and vertical levels that of Gake et al., both in our own code, with the film's dielectric constants from perturbation theory in r²SCAN, at Γ in one to three of its cells.", "known_error": "In our tests, mostly on vacancies, H and main-group guests in oxides and nitrides, a site's thermodynamic level in HSE06 moved by 0.05 eV in VASP at the same structures (root mean square), by 0.2 in a cell four times as large, and by 0.2 with 60% more starts, which moved a mean of six sites by 0.1. Most hardly moved, and a few by 1 eV or more. Those starts moved HSE06's vertical levels by 0.4 eV, and formation energies in both HSE06 and r²SCAN by 0.2, apart from two sites in Si₃N₄. Where we compared them, HSE06's gaps of such cells lay from about 1.5 eV under measured ones (SiO₂ and AlN) to about 1 over (Nb₂O₅), so whether a level near an edge is in a real film's gap isn't settled.", "check_against_measurements": "We found no measured level of an identified defect in an amorphous nitride. In HSE06, eleven vertical levels in amorphous oxides were 0.9 eV from measured absorption, photoemission and detrapping energies (root mean square), which misses our bar of 0.6, though an absorption also has the attraction that these leave out. The error in a change was 1.2 eV, against 2.1 for predicting none. HSE06's thermodynamic levels in two silicate glasses failed against redox potentials in melts: under 80% of pairs were in order, and changes were worse than predicting none. A melt compensates each charge and these cells don't, and the errors follow the defect's charge, by about 1 eV for each unit.", "warnings": [], "definitions": "A level is the Fermi level at which two relaxed charges are equal in energy, whatever barrier lies between them. A vertical level keeps the atoms of its first charge, and has no attraction between electron and hole. Each method's edges are its own highest filled and lowest empty levels of the same cell with nothing added. They can be tail states, and they and the film's own traps can lie on the miscoordinated atoms that a fast quench leaves. U is the level at which a charge gains an electron less that at which it loses one. It is given only at sites where every carrier is on or beside the defect, and the spin on the Zn changes in both steps with no bond between anions made or broken, so its mean needn't be the difference of the mean levels. A carrier counts as spread if under about half of it lies in a sphere of 15 atoms' volume. So small a cell can't hold a shallow, hydrogen-like state. A state with no unpaired electron is spin-restricted. Each method has its own state of each charge, which is the lowest that it found, except that one with a spread carrier has to be 0.7 eV lower to count, and one with a carrier trapped elsewhere 0.5 eV. Charges that weren't tried can be lower, as the film itself can trap further carriers. A bond is any contact within 0.45 Å of the covalent radii's sum that no third atom bridges at over 80°. Formation energies have the Fermi level at the method's own valence edge, and exchange atoms with hcp Zn. They leave out what the glass itself gained, where undoing the defect shows a gain. If the Zn held all the change, its formal valence would be the charge.", "charges_tried": ["+2", "+1", "0"], "sites": 6, "levels": [{"charges": "+2/+1", "above_valence_edge_in_hse06_ev": {"mean": 2.19, "standard_deviation": 0.34, "sites": 6}, "below_conduction_edge_in_hse06_ev": {"mean": 2.02, "standard_deviation": 0.16, "sites": 6}, "above_valence_edge_by_site_in_hse06_ev": [2.37, 2.7, 2.34, 2.01, 2.02, 1.73], "above_valence_edge_where_all_carriers_are_on_or_beside_the_defect_in_hse06_ev": {"mean": 2.19, "standard_deviation": 0.42, "sites": 4}, "above_valence_edge_in_r2scan_ev": {"mean": 1.46, "standard_deviation": 0.31, "sites": 6}, "notes_on_hse06": ["At 2 of the 6 sites a carrier lies mainly on the film's atoms beyond the defect's first neighbours at charge +1, in a trap that the film has anyway or that the defect made."]}, {"charges": "+1/0", "above_valence_edge_in_hse06_ev": {"mean": 2.11, "standard_deviation": 0.24, "sites": 6}, "below_conduction_edge_in_hse06_ev": {"mean": 2.1, "standard_deviation": 0.2, "sites": 6}, "above_valence_edge_by_site_in_hse06_ev": [2.36, 2.38, 1.72, 2.05, 2.07, 2.07], "above_valence_edge_where_all_carriers_are_on_or_beside_the_defect_in_hse06_ev": {"mean": 2.05, "standard_deviation": 0.27, "sites": 4}, "above_valence_edge_in_r2scan_ev": {"mean": 1.49, "standard_deviation": 0.26, "sites": 6}, "notes_on_hse06": ["At 2 of the 6 sites a carrier lies mainly on the film's atoms beyond the defect's first neighbours at charge +1, in a trap that the film has anyway or that the defect made."]}, {"charges": "+2/0", "above_valence_edge_in_hse06_ev": {"mean": 2.15, "standard_deviation": 0.25, "sites": 6}, "below_conduction_edge_in_hse06_ev": {"mean": 2.06, "standard_deviation": 0.08, "sites": 6}, "above_valence_edge_by_site_in_hse06_ev": [2.37, 2.54, 2.03, 2.03, 2.04, 1.9], "above_valence_edge_in_r2scan_ev": {"mean": 1.48, "standard_deviation": 0.23, "sites": 6}}], "vertical_levels": [{"from_charge": "+2", "to_charge": "+1", "above_valence_edge_in_hse06_ev": {"mean": 3.02, "sites": 1}, "below_conduction_edge_in_hse06_ev": {"mean": 0.89, "sites": 1}, "above_valence_edge_by_site_in_hse06_ev": [null, null, null, null, null, 3.02], "notes_on_hse06": ["At 5 of the 6 sites there is no value, as a carrier lay away from the defect, the orbital nearest the gap wasn't the defect's, the changed state wasn't found on it, or a calculation failed. The mean leaves such sites out."]}, {"from_charge": "+1", "to_charge": "+2", "above_valence_edge_in_hse06_ev": {"mean": 0.76, "standard_deviation": 0.08, "sites": 4}, "below_conduction_edge_in_hse06_ev": {"mean": 3.42, "standard_deviation": 0.16, "sites": 4}, "above_valence_edge_by_site_in_hse06_ev": [null, 0.85, 0.73, 0.79, null, 0.65], "notes_on_hse06": ["At 2 of the 6 sites there is no value, as a carrier lay away from the defect, the orbital nearest the gap wasn't the defect's, the changed state wasn't found on it, or a calculation failed. The mean leaves such sites out."]}, {"from_charge": "+1", "to_charge": "0", "above_valence_edge_in_hse06_ev": {"mean": 3.21, "standard_deviation": 0.18, "sites": 4}, "below_conduction_edge_in_hse06_ev": {"mean": 0.97, "standard_deviation": 0.15, "sites": 4}, "above_valence_edge_by_site_in_hse06_ev": [null, 3.46, 3.21, 3.02, null, 3.15], "notes_on_hse06": ["At 2 of the 6 sites there is no value, as a carrier lay away from the defect, the orbital nearest the gap wasn't the defect's, the changed state wasn't found on it, or a calculation failed. The mean leaves such sites out."]}, {"from_charge": "0", "to_charge": "+1", "above_valence_edge_in_hse06_ev": {"mean": 0.67, "standard_deviation": 0.44, "sites": 6}, "below_conduction_edge_in_hse06_ev": {"mean": 3.54, "standard_deviation": 0.34, "sites": 6}, "above_valence_edge_by_site_in_hse06_ev": [1.02, 1.31, 0.51, 0.16, 0.29, 0.75]}], "u_by_charge_in_hse06_ev": {"+1": {"mean": -0.14, "standard_deviation": 0.42, "sites": 4}}, "states_in_hse06": [{"charge": "+2", "sites_where_it_is_the_lowest_of_the_charges_tried_somewhere_in_the_gap": 6, "sites_by_unpaired_electrons": {"0": 6}, "bonds_of_the_added_Zn": {"N": {"mean_number": 3.5, "mean_length_angstrom": 2.09}}, "formation_energy_in_r2scan_ev": {"mean": -0.71, "standard_deviation": 0.68, "sites": 6}}, {"charge": "+1", "sites_by_where_its_carriers_lie": {"on or beside the defect": 4, "some trapped elsewhere in the film": 2}, "sites_where_it_is_the_lowest_of_the_charges_tried_somewhere_in_the_gap": 3, "sites_by_unpaired_electrons": {"1": 6}, "sites_by_element_with_most_spin": {"Si": 3, "Zn": 3}, "the_guests_spin_and_bonds_are_of": "the 4 of these sites with no carrier elsewhere", "spin_on_the_added_Zn_where_the_state_has_unpaired_electrons": {"mean": 0.41, "standard_deviation": 0.17, "sites": 4}, "bonds_of_the_added_Zn": {"N": {"mean_number": 2.2, "mean_length_angstrom": 2.08}, "Si": {"mean_number": 0.2, "mean_length_angstrom": 2.5}}, "formation_energy_in_r2scan_ev": {"mean": 0.75, "standard_deviation": 0.66, "sites": 6}}, {"charge": "0", "sites_by_where_its_carriers_lie": {"on or beside the defect": 6}, "sites_where_it_is_the_lowest_of_the_charges_tried_somewhere_in_the_gap": 6, "sites_by_unpaired_electrons": {"0": 6}, "bonds_of_the_added_Zn": {"N": {"mean_number": 2.3, "mean_length_angstrom": 2.1}, "Si": {"mean_number": 0.8, "mean_length_angstrom": 2.33}}, "formation_energy_in_r2scan_ev": {"mean": 2.24, "standard_deviation": 0.83, "sites": 6}}], "film": {"cells": 6, "atoms_in_a_cell": {"N": 64, "Si": 48}, "atoms_of_all_its_cells_by_number_of_bonds_in_r2scan": {"N": {"2": 9, "3": 355, "4": 20}, "Si": {"4": 277, "5": 11}}, "density_in_r2scan_rvv10_g_per_cm3": 3.07, "static_dielectric_constant_in_r2scan": 8.51, "electronic_dielectric_constant_in_r2scan": 4.21, "gap_in_hse06_ev": 4.21, "gap_in_r2scan_ev": 3.29, "cells_found_to_trap_one_hole_stably_with_nothing_added_in_hse06": "6 of 6", "level_of_that_hole_above_valence_edge_in_hse06_ev": {"mean": 0.37, "standard_deviation": 0.08, "sites": 6}, "cells_found_to_trap_one_electron_stably_with_nothing_added_in_hse06": "6 of 6", "level_of_that_electron_above_valence_edge_in_hse06_ev": {"mean": 3.05, "standard_deviation": 0.23, "sites": 6}}, "run_times": ["a batch of r²SCAN relaxations in our DFT code, 87 runs (112 to 113 atoms): 8 to 371 s each on 16 vCPUs (AMD EPYC).", "a batch of HSE06 relaxations in our DFT code, 32 runs (112 to 113 atoms): 21 to 265 s each on 16 vCPUs (AMD EPYC).", "a batch of HSE06 single points in our DFT code, 6 runs (113 atoms): 49 to 169 s each on 16 vCPUs (AMD EPYC)."]}